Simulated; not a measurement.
{"formula": "Sc2InN", "space_group": "R-3m", "property": "plasma frequency and Fermi velocity", "method": {"name": "r²SCAN", "program": "The DFT code and BoltzTraP2 26.3.1", "known_error": "In our tests on 28 metals, its plasma frequencies missed the measured ones by 13% in the median and were mostly too high, most of all in the magnets Fe and FeSn, at 1.7 and 2.6 times the measured."}, "notes": ["BoltzTraP2 interpolated the bands from 319 irreducible k-points. The sums over the Fermi surface are at 300 K, without spin–orbit coupling. The plasma frequency is Drude's, unscreened. All electrons are taken to have one mean free path λ, which isn't calculated. Correlations that make electrons heavier are left out."], "values": {"plasma_frequency_eV": 4.42, "rms_fermi_velocity_1e5_m_per_s": 4.98, "resistivity_times_mean_free_path_1e-16_ohm_m2": 13.3, "lowest_plasma_frequency_eV": 2.83, "highest_plasma_frequency_eV": 5.03, "resistivity_times_mean_free_path_along_best_axis_1e-16_ohm_m2": 10.5, "resistivity_times_mean_free_path_along_worst_axis_1e-16_ohm_m2": 28.1}, "structure": {"cell": {"a": 3.268, "c": 22.213}, "sites": [["Sc", "6c", 0, 0, 0.2207], ["In", "3a", 0, 0, 0], ["N", "3b", 0, 0, 0.5]], "relaxed_in": "r²SCAN", "starting_structure": "a calculated one from the Alexandria database"}, "ground_state": {"method": "r²SCAN", "program": "dft", "energy_above_hull_meV_per_atom": 44, "magnetic_order": "none"}, "notes_on_the_results": {"notes": ["The plasma frequency is 5.03 eV in the ab plane and 2.83 along c, with a root mean square of 4.42.", "The resistivity times λ is 10.5 × 10⁻¹⁶ Ω m² in the ab plane and 28.1 along c, with a harmonic mean of 13.3."]}, "run_times": {"this_property": ["r²SCAN single point with band energies, 3 runs (4 atoms, 722 k-points): from 9 s (bands at 132 k-points) to 12 s (bands at 319 k-points) on 4 vCPUs (AMD EPYC), summing to 30 s.", "BoltzTraP2, band interpolation and Boltzmann transport, 2 runs (4 atoms, 2 bands): 5 s (132 irreducible k-points) and 5 s (319 irreducible k-points) on 4 vCPUs (AMD EPYC).", "Together these used 2.7 vCPU-minutes."]}}